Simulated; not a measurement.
{"formula": "KBiS2", "space_group": "R-3m", "property": "point defect", "of": {"defect": "interstitial K"}, "method": {"name": "HSE06 supercell at one k-point, with the atoms held where r²SCAN+rVV10 left them after a search in PBEsol, and corrected for its size", "program": "VASP 6.6.1, with our DFT code for the band gap and the permittivities, and pydefect 0.10.1 for the correction"}, "notes": ["Charges from +1 to −1 were calculated, in a supercell of 48 atoms whose images lie 11.3 Å apart. There, at one mean-value k-point, away from Γ, VASP relaxed six defect structures with PBEsol, and then, with r²SCAN+rVV10, the best at each charge that the defect held. A relaxation stops, often at its first step in the second functional, once it is predicted to gain under 4 meV more in the first or 8 meV in the second, and that gain is counted. One that runs out of steps may have up to 50 meV left. The size correction (after Kumagai and Oba) uses a static permittivity of 8 to 60 by axis.", "Only its likeliest places were calculated, so a lower one may have been missed. Only the nearest neighbours are listed, so longer bonds may be left out.", "A shallow level's depth isn't the hybrid's own, since the model takes its mass and permittivity from the study in r²SCAN.", "The remaining notes are on the crystal's structure and ground state.", "Without spin–orbit coupling, the gap in r²SCAN+rVV10 of a compound of Pb, Bi or Po can be far wider than the real one, as it is in PbTe and Bi₂Te₃.", "With spin–orbit coupling a gap in r²SCAN+rVV10 is usually too narrow, so it needn't be nearer the real one than the gap without."], "caution": "Some of these results are doubtful; see the notes after them.", "values": {"host_band_gap_eV": 2.14, "stable_charges": [1, 0], "transition_levels": [{"charges": "+1/0", "above_valence_band_eV": 2.14, "below_conduction_band_eV": 0.0, "kind": "shallow donor"}]}, "structure": {"cell": {"a": 4.105, "c": 22.032}, "sites": [["K", "3a", 0, 0, 0], ["Bi", "3b", 0, 0, 0.5], ["S", "6c", 0, 0, 0.2382]], "relaxed_in": "r²SCAN+rVV10", "starting_structure": "a measured one from the Crystallography Open Database"}, "ground_state": {"method": "r²SCAN+rVV10", "program": "our DFT code", "energy_above_hull_meV_per_atom": 0, "magnetic_order": "none"}, "notes_on_the_results": {"notes": ["VASP then ran HSE06 on two of the defect's structures and on the perfect cell, with the atoms held. Those are the states that were stable in r²SCAN or might become so, and the hybrid hasn't tested any other charge. The valence-band top is the perfect cell's highest level, moved by r²SCAN's step from its k-point to the true top, and the gap of 2.1 eV is HSE06's by our DFT code. These values leave out spin–orbit coupling, which narrows the ground state's gap by 0.55 eV.", "As the Fermi level rises through the gap, the defect's charge goes from +1 to 0. (+1/0) is shallow: no deeper state of its electron was found, and a hydrogen-like model with a calculated band mass of 0.28 free-electron masses binds it by under 0.01 eV. No negative state was found to be stable in the gap.", "Counting from the valence-band top, the study from r²SCAN+rVV10's energies, in the same gap, has (+1/0) shallow, under 0.01 eV from the conduction-band bottom by a hydrogen-like model.", "At a charge of +1, it has 4 S at 2.88 Å, 3 K at 2.90 to 2.94 Å and 1 Bi at 3.25 Å.", "In HSE06 some of the charge is in a band at a charge of 0, so that state is left out.", "These further numbers aren't settled. A state at a charge of 0 isn't counted, since some of the charge is in a band. If it is counted, then by HSE06's own states, at +1 and 0, (+1/0) lies 0.42 eV inside the conduction band. The energy of so spread an electron depends on the cell. At its one k-point, the perfect crystal's lowest empty level lies 0.59 eV above the conduction-band bottom, and the electron gains up to 0.10 eV by exchange with itself.", "The remaining notes are on the crystal's structure and ground state.", "Learned potentials relaxed some other structures of this formula and put them higher, and DFT didn't calculate them, so one may still be lower."], "on_the_method": {"known_error": "This sort of defect wasn't checked systematically, but donors' levels deeper than 0.1 eV were 0.3 eV from measured ones on average, and anion vacancies' 0.5 eV."}}, "run_times": {"this_property": ["Our DFT code, r²SCAN single point, 2 runs (4 atoms): 4 s (100 k-points) and 6 s (392 k-points) on 4 vCPUs (AMD EPYC).", "Our DFT code, r²SCAN single point with band energies, 4 runs (4 atoms, 100 k-points): from 4 s (bands at 15 k-points) to 7 s (bands at 69 k-points) on 4 vCPUs (AMD EPYC), summing to 22 s.", "Our DFT code, HSE06 single point with band energies (4 atoms, 100 k-points, bands at 5 k-points): 34 s on 16 vCPUs (AMD EPYC).", "Our DFT code, r²SCAN single point with band energies (4 atoms, 196 k-points, bands at 4 k-points): 7 s on 4 vCPUs (AMD EPYC).", "Our DFT code, r²SCAN DFPT Γ-point phonons, permittivity and Born charges with their ground state (4 atoms, 196 k-points, further k-points of its own for the field's response): 22 s on 4 vCPUs (AMD EPYC).", "Our DFT code, r²SCAN DFPT Γ-point phonons with their ground state (4 atoms, 578 k-points): 13 s on 16 vCPUs (AMD EPYC).", "pydefect, finite-size charge corrections, 10 runs: 2 to 3 s each on 4 vCPUs, summing to 21 s.", "Its runs, timed or not, include those on the perfect crystal, and the semilocal search for the defect's structures."]}}